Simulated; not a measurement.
{"film": "amorphous InGaZnO₄ (cooled at 3 K/ps)", "defect": "one added H", "method": "Plane-wave PAW DFT in VASP 6.6.1, with the potentials In_d, Ga_d_GW, Zn, O and H, at 450 eV, in a periodic amorphous cell of about 72 metal atoms, made self-consistent at the one k-point (¼, ¼, ¼). Each run begins with a rough one in PBEsol, which in a charged cell gives a BRMIX warning, as it starts from neutral atoms. Every run is a single point at a structure that r²SCAN relaxed in our DFT code, in a cell that a learned potential had quenched. A defect's structure is a minimum from a search about one site. It needn't be the lowest there, nor its charge the stable one. The cell has one defect for about 100 O, and a uniform background cancels any charge. Its O are matched to the perfect film's by the least movement, which also names any vacant site, and a distance from the defect is from the nearest of that site and its H. r²SCAN and LAK are meta-GGAs, and HSE06 is a screened hybrid. A hyperfine coupling, as ESR or ENDOR sees it, is between the cell's one unpaired electron and a nucleus, with the atoms at rest, scalar relativity and no spin–orbit coupling. It has an isotropic (Fermi contact) part and a dipolar one, and its principal values include both. The core's polarisation is included for O, and left out for the metals. The nuclear g-factors are 5.586 for ¹H, −0.758 for ¹⁷O, 1.231 for ¹¹⁵In, 1.344 for ⁶⁹Ga and 0.350 for ⁶⁷Zn, from PySCF's table. An atom's spin is that within its own sphere, so the atoms' spins add up to less than one, and H's small sphere holds only about 37% of a neutral H atom's. The spread is the share of the atoms over which the spin lies, by the participation ratio of their spins' sizes. The pattern's standard deviation is that in field of all the ESR lines together, resolved splittings included, from the couplings of all the cell's In, Ga and H, taken as those isotopes, over all directions, at a g of 2 and in a much greater field. It isn't one line's width, and where one nucleus gives most of it, ESR may see separate lines. In, Ga and Zn count as bonded to O within 2.65, 2.35 and 2.5 Å, and to H within 2.45, 2.2 and 2.25, and H to O within 1.3.", "film's_making": "The film is modelled by 8 cubic, periodic and stoichiometric cells of 168 atoms, with no surface and no hydrogen of their own. A learned potential cooled each from a melt, at 3 K/ps from 1,900 to 700 K, at no pressure. r²SCAN relaxed the cells to zero pressure, though a cube keeps a shear stress of about 1 GPa, and aged them: it put a vacancy (neutral, and +2) or a proton at each O, or a hydride beside each metal atom, relaxed, undid that and relaxed again, and kept any form that was over 0.04 eV lower with no O–O or metal–metal bond. A wider search can still find lower ones. A sputtered or ALD film isn't made so, and its structure may differ.", "known_errors": "Such a form is almost never the stable one, and many sites have none. Of about 2,100, 99% lay over the mean of the two neighbouring charges in HSE06, and a neutral H atom by 1.7 to 3.2 eV. In eight small radicals in r²SCAN, each element's largest principal values were on average within 3% of those of PySCF with all electrons. In another, whose spin lies in a p orbital of O, r²SCAN's isotropic part there was 50% too large, and HSE06's 4%. At a Zn with spin in its d shell, the core's term that is left out can exceed the isotropic coupling. In six defects' cells in r²SCAN, four k-points moved the largest isotropic coupling by at most 3%, though in three the gap closed, so a larger cell, which wasn't tried, might not hold the electron so. LAK's and HSE06's values are at r²SCAN's structure, and would differ at their own. No second code has repeated a film.", "lab_check": "Against the largest principal values at ten nuclei, of interstitial Zn in ZnSe, H in CaF₂, muonium in MgO and the radicals ZnH, GaO and InO, HSE06's median miss was 5%, with eight within 30%, which passes our bars of 15% and three quarters. r²SCAN's was 5%, and LAK's 6%. But the only Ga and In among them, in GaO and InO, were 46 and 68% too small in HSE06, 30 and 44% in r²SCAN, and 10 and 12% in LAK. We found no measured coupling of a vacancy, or in a film.", "series": "Hyperfine couplings: added H atoms in amorphous InGaZnO₄ (cooled at 3 K/ps)", "cell": {"name": "cell 5, site 127", "atoms_with_no_defect": "In24 Ga24 Zn24 O96", "side_Å": 12.88, "film's_density_g/cm³": 5.88}, "charge": "0", "hydrogen_is": "H on metal", "about_this_form": ["This form is a minimum in r²SCAN, but not in HSE06. Relaxing it in HSE06 in our DFT code led to another structure, with a move of 1.3 Å and a formation energy about 1.9 eV lower, whose highest electron lies in the conduction band. All values here, HSE06's included, are at r²SCAN's structure."], "electrons": "one fewer than O²⁻, OH⁻, H⁻ and H₂ need, as with a neutral H atom or a hole on O", "spin's_spread": {"r²SCAN": 0.045, "LAK": 0.045, "HSE06": 0.04}, "atom_with_the_most_spin_in_its_sphere": {"r²SCAN": "H 168", "LAK": "H 168", "HSE06": "H 168"}, "nuclei,_which_are_any_H_and_the_atoms_with_the_most_spin_or_contact_density": [{"nucleus": "¹H of atom 168", "neighbours_(and_how_many_O_each_metal_has)": "Zn at 1.67 Å (4 O), Zn at 1.71 Å (3 O); nearest O at 2.26 and 2.35 Å", "spin_in_s,_p_and_d": {"r²SCAN": "0.173 0.001 0.000", "LAK": "0.173 0.001 0.000", "HSE06": "0.200 0.000 0.000"}, "isotropic_coupling_MHz": {"HSE06": 767}, "principal_values_MHz": {"HSE06": [764, 766, 772]}}, {"nucleus": "¹⁷O of atom 110", "neighbours_(and_how_many_O_each_metal_has)": "Zn at 2.00 Å (4 O), Zn at 2.01 Å (5 O), Zn at 2.07 Å (4 O), In at 2.18 Å (5 O)", "from_the_defect_Å": 2.35, "in_the_perfect_film": "Zn at 1.96 Å (4 O), Zn at 2.08 Å (4 O), Zn at 2.09 Å (4 O), In at 2.21 Å (5 O), Zn at 2.40 Å (5 O)", "moved_from_there_Å": 0.46, "spin_in_s,_p_and_d": {"r²SCAN": "0.006 0.154 0.000", "LAK": "0.006 0.161 0.000", "HSE06": "0.007 0.162 0.000"}, "isotropic_coupling_MHz": {"HSE06": -44}, "principal_values_MHz": {"HSE06": [-13, -14, -106]}}, {"nucleus": "¹⁷O of atom 127", "neighbours_(and_how_many_O_each_metal_has)": "Zn at 1.91 Å (4 O), In at 2.07 Å (5 O), In at 2.07 Å (6 O)", "from_the_defect_Å": 2.41, "in_the_perfect_film": "Zn at 1.87 Å (4 O), In at 2.04 Å (6 O), In at 2.04 Å (5 O)", "moved_from_there_Å": 0.05, "spin_in_s,_p_and_d": {"r²SCAN": "0.004 0.148 0.000", "LAK": "0.005 0.156 0.000", "HSE06": "0.005 0.152 0.000"}, "isotropic_coupling_MHz": {"HSE06": -27.3}, "principal_values_MHz": {"HSE06": [1.5, 1.9, -85.3]}}, {"nucleus": "⁶⁷Zn of atom 52", "neighbours": "O at 1.91, 1.93, 2.00 and 2.16 Å; H at 1.67 Å; nearest metal Zn at 2.81 Å", "from_the_defect_Å": 1.67, "in_the_perfect_film": "O at 1.87, 1.95, 1.96 and 2.12 Å; nearest metal Ga at 2.85 Å", "moved_from_there_Å": 0.19, "spin_in_s,_p_and_d": {"r²SCAN": "-0.013 0.001 0.091", "LAK": "-0.014 -0.002 0.098", "HSE06": "-0.015 0.002 0.083"}, "isotropic_coupling_MHz": {"HSE06": -66.7}, "principal_values_MHz": {"HSE06": [-55.6, -58.7, -85.7]}}, {"nucleus": "⁶⁷Zn of atom 50", "neighbours": "O at 1.90, 1.93 and 2.04 Å; H at 1.71 Å; nearest metal Zn at 2.79 Å", "from_the_defect_Å": 1.71, "in_the_perfect_film": "O at 1.91, 1.94, 2.09 and 2.10 Å; nearest metal Zn at 2.83 Å", "moved_from_there_Å": 0.64, "spin_in_s,_p_and_d": {"r²SCAN": "0.001 0.021 0.039", "LAK": "0.001 0.020 0.040", "HSE06": "0.002 0.024 0.035"}, "isotropic_coupling_MHz": {"HSE06": 3.1}, "principal_values_MHz": {"HSE06": [-0.2, -8.7, 18.3]}}, {"nucleus": "¹¹⁵In of atom 0", "neighbours": "O at 2.04, 2.11, 2.13, 2.15 and 2.18 Å; nearest metal Zn at 2.91 Å", "from_the_defect_Å": 3.06, "in_the_perfect_film": "O at 2.07, 2.09, 2.13, 2.14 and 2.21 Å; nearest metal Zn at 2.94 Å", "moved_from_there_Å": 0.06, "spin_in_s,_p_and_d": {"r²SCAN": "-0.002 -0.002 0.000", "LAK": "-0.002 -0.003 0.000", "HSE06": "-0.002 -0.002 0.000"}, "isotropic_coupling_MHz": {"HSE06": -43.6}, "principal_values_MHz": {"HSE06": [-42.6, -43.1, -45.1]}}, {"nucleus": "¹¹⁵In of atom 17", "neighbours": "O at 2.07, 2.07, 2.11, 2.22 and 2.27 Å; nearest metal Zn at 3.18 Å", "from_the_defect_Å": 3.2, "in_the_perfect_film": "O at 2.04, 2.07, 2.11, 2.21 and 2.28 Å; nearest metal Zn at 3.20 Å", "moved_from_there_Å": 0.02, "spin_in_s,_p_and_d": {"r²SCAN": "-0.002 -0.001 0.001", "LAK": "-0.003 -0.002 0.001", "HSE06": "-0.002 -0.002 0.001"}, "isotropic_coupling_MHz": {"HSE06": -50.3}, "principal_values_MHz": {"HSE06": [-48.5, -50.5, -52.0]}}, {"nucleus": "¹¹⁵In of atom 8", "neighbours": "O at 2.07, 2.10, 2.15, 2.19, 2.32 and 2.39 Å; nearest metal In at 3.20 Å", "from_the_defect_Å": 3.29, "in_the_perfect_film": "O at 2.04, 2.10, 2.15, 2.19, 2.35 and 2.43 Å; nearest metal In at 3.20 Å", "moved_from_there_Å": 0.02, "spin_in_s,_p_and_d": {"r²SCAN": "-0.001 -0.002 0.001", "LAK": "-0.002 -0.002 0.001", "HSE06": "-0.002 -0.002 0.001"}, "isotropic_coupling_MHz": {"HSE06": -37.5}, "principal_values_MHz": {"HSE06": [-36.1, -37.3, -39.0]}}], "ESR_pattern's_standard_deviation_mT": {"whole": {"r²SCAN": 14.7, "LAK": 15.9, "HSE06": 15.8}, "without_the_nucleus_that_adds_most": {"r²SCAN": 8.2, "LAK": 10.4, "HSE06": 7.9}}, "run_times": ["r²SCAN single point with spin, and hyperfine couplings, in VASP (169 atoms): 3,490 s on 16 vCPUs (Intel Xeon).", "LAK single point with spin, and hyperfine couplings, in VASP (169 atoms): 2,380 s on 16 vCPUs (AMD EPYC).", "HSE06 single point with spin, and hyperfine couplings, in VASP (169 atoms): 4,285 s on 32 vCPUs (AMD EPYC)."]}